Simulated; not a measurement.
{"series": "Sc(acac)3* → Sc(CH3C(O)CHC(CH2)O)(acac)2* + H* (acac is acetylacetonate, C5H7O2) on Al₃Sc(111)", "what_changes": "the layer that covers the face", "about": "These values are gathered from the members' own records, and the series may have further members that aren't given here. A pair of members is compared in the methods that have both. The methods disagree on it if two put it in opposite orders, each by more than any stated margin, and it's otherwise too close to tell if one is within that margin. Signs are counted likewise. A percentage is null where the mean size is within the margin. Agreement between methods doesn't show that they're right.", "quantities": [{"quantity": "the top above the free molecule, in eV", "methods_and_checks": ["Plane-wave PAW DFT. rev-vdW-DF2 made the structures and vibrations, from starts that learned potentials proposed, and r²SCAN+rVV10, optB88-vdW and RPBE are single points on those structures. optB88-vdW is close kin to rev-vdW-DF2, so their agreement shows little. RPBE has no dispersion, so it binds large fragments too weakly, to the slab and to each other. A star marks what is adsorbed. Energies are electronic, with no zero-point energy unless they say so. PET-MAD ran with D3 dispersion. A covered cell keeps its whole layer, and no barrier to getting through that is counted. Against 15 barriers of small molecules on Ru, Rh, Ir and NiAl, derived from measurements (three are those of functionals that match molecular beams, one of them RPBE), the mean absolute error was 0.41 eV (46% of the mean size) in rev-vdW-DF2, 0.50 (55%) in r²SCAN+rVV10, 0.35 (39%) in optB88-vdW and 0.16 (18%) in RPBE. On average rev-vdW-DF2 put the 7 from the gas 0.56 eV (77%) too low, the 5 splittings on the surface 0.29 eV (31%) too low and the 3 recombinations 0.28 eV (22%) too high. In rev-vdW-DF2, 29 differences between them of over 0.2 eV (0.87 on average) were 58% off, and 86% had the right sign. So rev-vdW-DF2 missed our pass mark (0.2 eV and 25%, with differences under 50% off and 85% right in sign). RPBE met it. Trends between faces are barely tested. No measured case had a halogen, a precursor or a large ligand, or was on Mo or a silicide. That check is of clean faces. Among spectators only two values were checked, water's binding among O on Ru and CO's barrier to burning among O on Rh (with 0.44 of a layer, against the measured 0.5), and the mean absolute error was 0.18 eV (20% of the mean size) in rev-vdW-DF2, 0.33 (37%) in r²SCAN+rVV10, 0.18 (21%) in optB88-vdW and 0.27 (30%) in RPBE. These are too few for a pass."], "members": [{"member": "none", "rev-vdW-DF2": -2.22, "r²SCAN+rVV10": -2.42, "optB88-vdW": -2.44, "RPBE": 1.84}, {"member": "acac*, 3 in the cell, or 1.5 a nm² (acac is acetylacetonate, C5H7O2)", "note": "Its own record lists doubts. ", "rev-vdW-DF2": -1.37, "r²SCAN+rVV10": -1.3, "optB88-vdW": -1.71, "RPBE": 2.87}, {"member": "CH3CH(CH2)CH3*, 5 in the cell, or 2.5 a nm² (CH3CH(CH2)CH3 is isobutyl, C4H9)", "rev-vdW-DF2": -1.27, "r²SCAN+rVV10": -1.41, "optB88-vdW": -1.75, "RPBE": 3.88}, {"member": "C2H5*, 7 in the cell, or 3.4 a nm²", "note": "Its own record lists doubts.", "rev-vdW-DF2": -0.35, "r²SCAN+rVV10": -0.35, "optB88-vdW": -0.81, "RPBE": 4.18}, {"member": "CH3*, 10 in the cell, or 4.9 a nm²", "note": "Its own record lists doubts.", "rev-vdW-DF2": -0.33, "r²SCAN+rVV10": -0.39, "optB88-vdW": -0.69, "RPBE": 4.02}, {"member": "H*, 14 in the cell, or 6.9 a nm²", "note": "Its own record lists doubts.", "rev-vdW-DF2": -1.24, "r²SCAN+rVV10": -1.31, "optB88-vdW": -1.54, "RPBE": 2.97}, {"member": "Sc*, 21 in the cell, or 10.3 a nm²", "note": "Its own record lists doubts.", "rev-vdW-DF2": -10.98, "r²SCAN+rVV10": -11.53, "optB88-vdW": -11.33, "RPBE": -5.74}, {"member": "Al*, 31 in the cell, or 15.3 a nm²", "note": "Its own record lists doubts. ", "rev-vdW-DF2": -1.07, "r²SCAN+rVV10": -0.94, "optB88-vdW": -1.43, "RPBE": 1.92}], "agreement": {"margin": 0.05, "all methods but RPBE": {"on_each_member's_sign": {"agree": 8, "disagree": 0}, "on_each_pair's_order": {"agree": 24, "disagree": 1, "too_close_to_tell": 3}}, "all methods": {"on_each_member's_sign": {"agree": 1, "disagree": 7}, "on_each_pair's_order": {"agree": 21, "disagree": 6, "too_close_to_tell": 1}}, "r²SCAN+rVV10 against rev-vdW-DF2": {"on_each_member's_sign": {"agree": 8, "disagree": 0}, "on_each_pair's_order": {"agree": 24, "disagree": 1, "too_close_to_tell": 3}, "mean_difference": -0.102, "mean_absolute_difference_as_percent_of_the_mean_size": 6.5, "mean_absolute_difference_in_changes_between_members_as_percent_of_their_mean_size": 7.7}, "optB88-vdW against rev-vdW-DF2": {"on_each_member's_sign": {"agree": 8, "disagree": 0}, "on_each_pair's_order": {"agree": 25, "disagree": 0, "too_close_to_tell": 3}, "mean_difference": -0.359, "mean_absolute_difference_as_percent_of_the_mean_size": 15.2, "mean_absolute_difference_in_changes_between_members_as_percent_of_their_mean_size": 3.2}, "RPBE against rev-vdW-DF2": {"on_each_member's_sign": {"agree": 1, "disagree": 7}, "on_each_pair's_order": {"agree": 23, "disagree": 3, "too_close_to_tell": 2}, "mean_difference": 4.35, "mean_absolute_difference_as_percent_of_the_mean_size": 184.7, "mean_absolute_difference_in_changes_between_members_as_percent_of_their_mean_size": 26.3}}}]}